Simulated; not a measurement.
{"formula": "Zr2TiPt", "space_group": "P4/mmm", "property": "magnetic ground state among collinear orders", "method": {"name": "r²SCAN", "program": "dft", "known_error": "On metals with no moment on V to Ni or in an f shell in our tests, it told rightly whether a magnet has a net moment or is an antiferromagnet in 4 of 7, gave moments to 7 of 18 that have no magnetic order, and made weak magnets' moments several times too large. Its competing phases and elements may have used any of our builds. Put on one zero, their energies agreed within 0.13 meV per atom in nine of ten, but about one magnetic run in fifty ended in another state."}, "notes": ["The moments are spins alone, and a site's is that within a sphere whose radius is about 0.4 of its atom's shortest bond.", "The values with spin–orbit coupling rest on a further run, with no atom moved and the spins started along c. All the others leave it out.", "r²SCAN can give a metal moments that are too large, or that the real one lacks, and can choose the wrong order."], "caution": "Some of these results are doubtful; see the notes after them.", "structure": {"cell": {"a": 3.411, "c": 6.657}, "sites": [["Zr", "2g", 0, 0, 0.2579], ["Ti", "1c", 0.5, 0.5, 0], ["Pt", "1d", 0.5, 0.5, 0.5]], "relaxed_in": "r²SCAN", "starting_structure": "a calculated one from the Alexandria database"}, "values": {"magnetic_order": "antiferromagnetic", "kind_of_order_is_decided_in_this_method": true, "net_moment_μB_per_formula_unit": 0.0, "site_moments_μB": {"Ti": [1.33, -1.33]}, "with_spin_orbit": {"sizes_of_spin_moments_μB": {"Ti": 1.35}}, "without_it_on_the_same_k_points": {"sizes_of_spin_moments_μB": {"Ti": 1.35}}, "list_of_orders": [{"order": "the ground state's order (spins opposed in all of the Ti–Ti pairs at 3.44 Å and none at 6.52 Å)", "energy_meV_per_magnetic_atom": -135}, {"order": "spins opposed in all of the Ti–Ti pairs at 3.44 Å and half at 6.52 Å", "energy_meV_per_magnetic_atom": -135}, {"order": "spins opposed in all of the Ti–Ti pairs at 3.44 Å and all at 6.52 Å", "energy_meV_per_magnetic_atom": -128}, {"order": "spins opposed in half of the Ti–Ti pairs at 3.44 Å and all at 6.52 Å", "energy_meV_per_magnetic_atom": -35}, {"order": "parallel spins (1.0 μB on Ti)", "energy_meV_per_magnetic_atom": 0}]}, "ground_state": {"method": "r²SCAN", "program": "dft", "energy_above_hull_meV_per_atom": 83}, "notes_on_the_results": {"notes": ["By their coarse meshes of k-points, the list's energies can be several meV off.", "Spins are opposed in all of the Ti–Ti pairs at 3.41 Å and in none at 4.82 Å. The spins form alternating (110) layers, 2.4 Å apart.", "This is the lowest state found from eight collinear starts. The list's distances and energies, per Ti, are from rougher runs with fewer k-points, on the structure relaxed from parallel spins. With the two compared states relaxed and with the full k-points, this state lies 141 meV per Ti below parallel spins. The list leaves out further states, from −17.1 up."]}}